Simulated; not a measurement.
{"formula": "SrSn3Cl8", "space_group": "Pm-3m", "property": "effective masses", "method": {"name": "r²SCAN+rVV10 without spin–orbit coupling or phonons, as the bare bands' conductivity masses, averaged over each edge's carriers at 300 K", "program": "The DFT code and BoltzTraP2 26.3.1", "known_error": "In our tests against HSE06 with spin–orbit coupling, r²SCAN's mean masses were 8% off for the electrons of 12 semiconductors and 13% off for the holes of nine, which were mostly too light."}, "notes": ["The distance to the next band is the least at one k-point, among the states within 0.1 eV of the edge.", "Spin–orbit coupling on its heavy atoms can change the masses markedly.", "The remaining notes are on the crystal's structure and ground state.", "The gap of a halide in r²SCAN+rVV10 is typically 25 to 35% too narrow, by our tests."], "caution": "The crystal's structure or ground state is in some doubt; see the notes after the results.", "values": {"electron_mass_mₑ": 0.46, "electron_density_of_states_mass_mₑ": 1.0, "effective_density_of_conduction_states_at_300_K_per_cm3": 2.7e+19, "conduction_bottom_at": "X", "distance_to_the_next_conduction_band_eV": 0.79, "hole_mass_mₑ": 1.3, "hole_density_of_states_mass_mₑ": 2.6, "effective_density_of_valence_states_at_300_K_per_cm3": 1e+20, "valence_top_at": "R", "distance_to_the_next_valence_band_eV": 0.0}, "structure": {"cell": {"a": 6.886}, "sites": [["Sr", "1a", 0, 0, 0], ["Sn", "3c", 0, 0.5, 0.5], ["Cl", "8g", 0.251, 0.251, 0.251]], "relaxed_in": "r²SCAN+rVV10", "starting_structure": "a calculated one from the Alexandria database"}, "ground_state": {"method": "r²SCAN+rVV10", "program": "dft", "energy_above_hull_meV_per_atom": 59, "magnetic_order": "none"}, "notes_on_the_results": {"notes": ["Three bands meet at the valence top, to within 5 meV.", "The remaining notes are on the crystal's structure and ground state.", "The crystal's relaxation began in space group R-3m with 12 atoms in the primitive cell, and ended within 0.03 Å of the higher symmetry of space group Pm-3m.", "The crystal's strongest bonds, judged by their lengths, formed layers before its relaxation, and now form a three-dimensional network."]}, "run_times": {"this_property": ["r²SCAN+rVV10 single point with band energies, 2 runs (12 atoms, 32 k-points): 19 s (bands at 19 k-points) and 19 s (bands at 17 k-points) on 4 vCPUs (Intel Xeon).", "r²SCAN+rVV10 single point with band energies, 4 runs (12 atoms, 32 k-points): from 8 s (bands at 139 k-points) to 34 s (bands at 320 k-points) on 16 vCPUs (Intel Xeon), summing to 77 s.", "BoltzTraP2, band interpolation and Boltzmann transport (12 atoms, 6 bands, 238 irreducible k-points): 7 s on 4 vCPUs (AMD EPYC).", "Together these used 24 vCPU-minutes."]}}